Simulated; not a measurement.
{"formula": "Ga3AlO6", "space_group": "R-3", "property": "point defect", "of": {"defect": "F on O's site", "site": ["O", "18f", 0.0109, 0.6955, 0.1246]}, "method": {"name": "HSE06 supercell at one k-point, with the atoms relaxed from where r²SCAN left them after a search in PBEsol, and corrected for its size, with r²SCAN's changes of energy in a larger supercell of 220 atoms", "program": "VASP 6.6.1, with our DFT code for the band gap and the permittivities, and pydefect 0.10.1 for the correction", "known_error": "Twenty donors' levels were 0.13 eV from measured ones on average, but the eight deeper than 0.1 eV were 0.3 off and the worst 1.2; those tests had no larger supercell and no relaxation in the hybrid."}, "notes": ["Only the nearest neighbours are listed, so longer bonds may be left out. An element's sites are numbered in the order in which the structure lists them.", "The remaining notes are on the crystal's structure and ground state.", "The gap in r²SCAN is typically 20 to 30% too narrow, by our tests."], "caution": "Some of these results are doubtful; see the notes after them.", "values": {"host_band_gap_eV": 5.29, "stable_charges": [1, 0], "transition_levels": [{"charges": "+1/0", "above_valence_band_eV": 5.27, "below_conduction_band_eV": 0.02, "kind": "shallow donor"}]}, "structure": {"cell": {"a": 4.929, "c": 26.675}, "sites": [["Ga", "6c", 0, 0, 0.0737], ["Ga", "6c", 0, 0, 0.1784], ["Ga", "6c", 0, 0, 0.3213], ["Al", "6c", 0, 0, 0.4258], ["O", "18f", 0.001, 0.2994, 0.3759], ["O", "18f", 0.0109, 0.6955, 0.1246]], "relaxed_in": "r²SCAN", "starting_structure": "an ordered model of a disordered alloy, made by putting other elements into a structure from the Materials Project or the Crystallography Open Database and relaxing it with the learned potential PET-OMat"}, "ground_state": {"method": "r²SCAN", "program": "our DFT code", "energy_above_hull_meV_per_atom": 21, "magnetic_order": "none"}, "notes_on_the_results": {"notes": ["Charges from +1 to −1 were calculated, in a supercell of 80 atoms whose images lie 9.9 Å apart. There, at one mean-value k-point, away from Γ, VASP relaxed 30 defect structures with PBEsol, and then, with r²SCAN, the best at each charge that the defect held. A relaxation stops, often at its first step in the second functional, once it is predicted to gain under 4 meV more in the first or 8 meV in the second, and that gain is counted. One that runs out of steps may have up to 50 meV left. The size correction (after Kumagai and Oba) uses a static permittivity of 11.5 to 16.3 by axis. Each of two sites of O had its own search through the charges. The numbers here are for the site O2, on which the defect costs least in r²SCAN, to within 0.05 eV, at a charge of +1.", "VASP then relaxed the perfect cell and three of the defect's structures in HSE06, on the same lattice. The perfect cell's atoms hardly moved. The valence-band top is the perfect cell's highest level, moved by r²SCAN's step from its k-point to the true top. The gap of 5.29 eV is HSE06's by our DFT code on r²SCAN's structure, plus the 0.01 eV by which relaxing widened it at the cell's k-point.", "With r²SCAN, VASP also relaxed the states that are stable or nearly so in a larger supercell, of 220 atoms whose images lie 13.0 Å apart, and corrected them likewise. That changed their energies by +0.02 eV at +1. HSE06 wasn't run in that cell, and its energies at those charges are given the same changes.", "As the Fermi level rises through the gap, the defect's charge goes from +1 to 0. (+1/0) is shallow: no deeper state of its electron was found, and a hydrogen-like model with a calculated band mass of 0.3 free-electron masses binds it by roughly 0.024 eV. No negative state was found to be stable in the gap.", "Counting from the valence-band top, the study from r²SCAN's energies, in HSE06's gap of 5.28 eV on r²SCAN's structure, has (+1/0) shallow, about 0.024 eV from the conduction-band bottom by a hydrogen-like model.", "At a charge of +1, it has 1 Al at 1.91 Å and 3 Ga at 2.06 to 2.34 Å, where O had 1 Al at 1.88 Å and 3 Ga at 1.92 to 2.10 Å.", "In HSE06 some of the charge is in a band at a charge of 0, so that state is left out.", "The defect's own relaxation in HSE06 gained 0.01 eV at +1 and 0.02 eV at −1.", "At a charge of −1 the extra electrons spread widely from each of the search's usual starting structures that settled in PBEsol, whose conduction band lies too low. So four distorted starting structures were relaxed again at a k-point where that band lies 0.80 eV higher. The lowest structure that kept those electrons localised was relaxed in r²SCAN at the usual k-point, and kept them there too.", "The levels on the other site are only for information, and are from r²SCAN's energies in the first supercell, counted from HSE06's valence-band top. On O1 it costs 0.23 eV more in mid-gap, and has (+1/0) shallow, about 0.024 eV from the conduction-band bottom by a hydrogen-like model.", "These further numbers aren't settled. A state at a charge of 0 isn't counted, since some of the charge is in a band. If it is counted, then by HSE06's own states, at +1, 0 and −1, (+1/0) lies 0.60 eV inside the conduction band. The energy of so spread an electron depends on the cell. At its one k-point, the perfect crystal's lowest empty level lies 1.07 eV above the conduction-band bottom, and the electron gains up to 0.17 eV by exchange with itself.", "A shallow level's depth isn't the hybrid's own, since the model takes its mass and permittivity from the study in r²SCAN. HSE06 often makes so wide a gap too narrow, by a few tenths of an eV or, in the widest, by over 2 eV, so levels may lie further from one edge or both than is given, and one just inside the true gap may be missed."]}, "run_times": {"this_property": ["Our DFT code, r²SCAN single point (20 atoms, 50 k-points): 4 s on 4 vCPUs (AMD EPYC).", "Our DFT code, HSE06 single point with band energies (20 atoms, 32 k-points, bands at 2 k-points): 32 s on 16 vCPUs (AMD EPYC).", "Our DFT code, r²SCAN single point with band energies (20 atoms, 108 k-points, bands at 4 k-points): 10 s on 4 vCPUs (AMD EPYC).", "Our DFT code, r²SCAN DFPT Γ-point phonons, permittivity and Born charges with their ground state (20 atoms, 50 k-points, further k-points of its own for the field's response): 22 s on 16 vCPUs (AMD EPYC).", "pydefect, finite-size charge corrections, 46 runs: 2 to 3 s each on 4 vCPUs, summing to 1.8 min.", "Its runs, timed or not, include those on the perfect crystal, and the semilocal search for the defect's structures."]}}